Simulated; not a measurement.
{"formula": "AgInS2", "space_group": "R-3m", "property": "core-level binding energy in X-ray photoemission", "of": {"line": "In 3d5/2"}, "method": {"name": "HSE06 without the valence electrons' spin–orbit coupling, with a core electron taken out of one atom in a supercell of 48 atoms, and the valence electrons relaxed (ΔSCF)", "program": "dft", "known_error": "In our tests without moments, this calculation in HSE06 put 15 measured lines of elements past Ti too low by 0.4 to 2.8 eV, so only differences between one element's crystals should be set against measurements."}, "notes": ["The hole leaves the supercell charged. The DFT code adds 0.22 eV for its periodic images, with the electrons' permittivity of 9.4 to 9.5 that it gives in r²SCAN.", "Counted from the valence band's top, an energy tells as much of that top as of the atom's charge, and a spectrum that is counted from the Fermi level would lie higher.", "The energies are the calculation's own, with no measured line to set their scale. In the supercell, the DFT code's search for a lower state of the electrons was off. Satellites, vibrations and surfaces are left out.", "The remaining notes are on the crystal's structure and ground state.", "The measured crystal that matches it was made under high pressure, and may be only metastable at normal pressure.", "A real form can lie above another if it is made at high pressure or temperature. DFT can also misrank two forms, as r²SCAN puts rutile above anatase, and hcp Co above bcc.", "r²SCAN puts Cu's and Ag's filled d levels too high, so such a compound's gap is typically 0.6 to 1.1 eV too narrow, and can close."], "values": {"binding_energy_from_the_valence_band_top_eV": 441.2, "counted_from": "the valence band's top"}, "structure": {"cell": {"a": 3.787, "c": 19.266}, "sites": [["Ag", "3a", 0, 0, 0], ["In", "3b", 0, 0, 0.5], ["S", "6c", 0, 0, 0.2442]], "relaxed_in": "r²SCAN", "starting_structure": "a calculated one from the Materials Project"}, "ground_state": {"method": "r²SCAN", "program": "dft", "energy_above_hull_meV_per_atom": 44, "magnetic_order": "none"}, "notes_on_the_results": {"notes": ["The same calculation in plain r²SCAN gives 443.86 eV. Part of that difference is the core's own, and alike in all of the element's crystals.", "The remaining notes are on the crystal's structure and ground state.", "The crystal lies 44 meV per atom above another structure of this formula, a measured one (COD 1509402) in space group I-42d."]}, "run_times": {"this_property": ["HSE06 single point (4 atoms, 96 k-points): 6 s on 16 vCPUs (AMD EPYC).", "r²SCAN DFPT permittivity and Born charges with their ground state (4 atoms, 500 k-points, 2,916-point k-mesh for the density and further k-points of its own for the field's response): 17 s on 16 vCPUs (AMD EPYC).", "pydefect, image-charge correction: 2 s on 4 vCPUs (AMD EPYC).", "HSE06 ΔSCF core-level binding energy from a ground state and a spin-polarised core-hole run (48 atoms, 8 k-points): 24 min on 32 vCPUs (AMD EPYC).", "r²SCAN single point (4 atoms, 96 k-points): 3 s on 4 vCPUs (AMD EPYC).", "r²SCAN ΔSCF core-level binding energy from a ground state and a spin-polarised core-hole run (48 atoms, 8 k-points): 95 s on 16 vCPUs (Intel Xeon).", "Together these used 13 vCPU-hours."]}}